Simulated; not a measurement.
{"formula": "MnSb2H4F16", "space_group": "P-1", "property": "refractive index and optical absorption", "method": {"name": "r²SCAN+U+rVV10 by independent particles, moved to HSE06's gap, without excitons, local fields, phonons or spin–orbit coupling", "program": "dft", "known_error": "We have no test on magnets, and in our tests on 54 other crystals with direct gaps over 1.2 eV, it missed the refractive index measured below the gap by 3% on average."}, "notes": ["In a magnet one shift for all transitions is crude, and those within an ion's own shell, which colour many such crystals, are missing. Local fields would lower the index and the absorption most for light polarised perpendicular to its chains. If p, d or f levels of Sb form a band edge, spin–orbit coupling mixes them, which can brighten a weak or forbidden transition, though not one that parity forbids, and can shrink the spread between polarisations.", "The onsets share the error of HSE06's gap. We have no test on such salts of divalent manganese, and in our tests on ten ionic halides without moments, to which it gave 4 to 6 eV, HSE06 was 1.1 to 2.6 eV narrower than the measured band gap.", "The remaining notes are on the crystal's structure and ground state.", "In our tests on five chlorides and bromides, the gap in r²SCAN with a U was up to 1.5 eV too narrow. We have tested no fluoride, whose gap may be several eV too narrow.", "r²SCAN+U+rVV10 can choose the wrong magnetic order, or give one to a crystal that really has none."], "caution": "Some of these results are doubtful; see the notes after them.", "structure": {"cell": {"a": 5.049, "b": 5.874, "c": 9.14, "alpha": 89.61, "beta": 91.03, "gamma": 91.38}, "sites": [["Mn", "1a", 0, 0, 0], ["Sb", "2i", 0.4814, 0.7346, 0.7381], ["H", "2i", 0.061, 0.7416, 0.2426], ["H", "2i", 0.0243, 0.748, 0.4625], ["F", "2i", 0.087, 0.2511, 0.6229], ["F", "2i", 0.1416, 0.7524, 0.146], ["F", "2i", 0.1695, 0.7434, 0.6185], ["F", "2i", 0.2174, 0.2452, 0.1275], ["F", "2i", 0.3269, 0.9657, 0.8599], ["F", "2i", 0.321, 0.5196, 0.8614], ["F", "2i", 0.3556, 0.4887, 0.3704], ["F", "2i", 0.3594, 0.0305, 0.37]], "relaxed_in": "r²SCAN+U+rVV10 (U = 1.7 eV on Mn)", "starting_structure": "a guess, made by putting other elements into another crystal's structure, and relaxing or resizing it with learned potentials"}, "values": {"refractive_index_at_long_wavelengths": 1.44, "electronic_permittivity": 2.08, "refractive_index_at_589_nm": 1.45, "refractive_index_at_589_nm_by_polarisation": {"at 13° from b": 1.43, "at 21° from a": 1.45, "at 14° from c": 1.47}, "birefringence_at_long_wavelengths": 0.031, "birefringence_at_589_nm": 0.032, "abbe_number": 74, "onset_of_direct_absorption_at_1_per_μm_eV": 5.34, "onset_above_band_gap_eV": 0.62, "onset_of_direct_absorption_at_10_per_μm_eV": 7.85, "direct_absorption_at_589_nm_per_μm": 0, "efficiency_of_an_ideal_solar_cell_0.5_μm_thick_by_direct_absorption_percent": 0.0}, "ground_state": {"method": "r²SCAN+U+rVV10", "program": "dft", "energy_above_hull_meV_per_atom": 0, "magnetic_order": "ferromagnetic", "kind_of_order_is_decided_in_this_method": false}, "notes_on_the_results": {"notes": ["Every transition is moved up by 1.20 eV, which makes the least direct gap 4.76 eV, as in HSE06. The band gap in HSE06 is 4.72 eV, and without phonons nothing is absorbed between the two.", "The transition across r²SCAN+U+rVV10's least direct gap, at Γ, is forbidden or nearly so: its Kane energy 2|p|²/m is under 0.01 eV. The first transition at that point whose mean Kane energy is 1 eV or more lies 2.78 eV higher.", "Direct absorption that is under 1 per μm, but can still matter in a thick piece, begins at the least direct gap of 4.76 eV.", "Some polarisation reaches 1 per μm at 5.25 eV, but from 6.29 to 6.78 eV none does, and only at 7.58 eV do they all. The first polarisation lies at 14° from a and the last at 40° from c, 56° apart. In between, the strongest absorption falls back to 0.15 per μm, at 6.40 eV.", "Up to 12 eV, the mean ε₂, smoothed by 0.1 eV, has peaks of 0.31 at 5.9 eV, 1.1 at 8.5 eV and 1.8 at 11.7 eV.", "A weaker band lies below the main absorption, and the onset at 1 per μm may be either's.", "The remaining notes are on the crystal's structure and ground state.", "The magnetic order is undecided, since the lowest states are too close to rank with confidence.", "The gap depends on the order: in r²SCAN+U+rVV10 and on the same k-points, another state, with opposed spins and no net moment, has a gap that is 0.06 eV wider."]}, "run_times": {"this_property": ["HSE06 single point with band energies (23 atoms, 24 k-points, bands at 4 k-points, spin-polarised): 46 s on 16 vCPUs (Intel Xeon).", "r²SCAN+U+rVV10 single point with independent-particle optics (23 atoms, 160 k-points, 80-point k-mesh for the optics, 150 bands, k·p interpolation between the k-points, spin-polarised): 2.2 min on 16 vCPUs (Intel Xeon).", "r²SCAN+U+rVV10 single point with independent-particle optics (23 atoms, 160 k-points, 1 k-point for the optics, 43 empty bands, spin-polarised): 1.9 min on 16 vCPUs (Intel Xeon).", "Together these used 77 vCPU-minutes."]}}